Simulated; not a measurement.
{"material": "Na in Cu", "family": "solutes and stacking faults in copper", "design": {"metal": "Cu", "solute": "Na"}, "subject": "A solute's effect on the intrinsic stacking fault of an fcc metal", "method": "The DFT code: r²SCAN with PAW at 420 eV and Gaussian smearing of 0.2 eV, extrapolated to none. Periodic stacks of six close-packed layers of four atoms, with and without an intrinsic fault, have their atoms relaxed in a fixed cell, on a mesh of 15×15×5 k-points, or 17×17×6 in Cu. A solute's volume comes from the stress in a cube of 108 atoms, which the learned potential PET-OMat relaxes first. It has 6×6×6 k-points, or 3×3×3 where a solute off centre leaves too little symmetry, which moved three solutes' volumes by 0.3 to 0.8 Å³. Solutes from Ti to Co, Nb to Ru and Ta to Os are given a starting spin. If PET-OMat finds that a rattle lowers any stack with the solute, all four start from its rattled minima. Those stacks, and the ones with spin in Ag or Au, have 11×11×4 k-points, or 13×13×5 in Cu. Those with Fe or Co have 9×9×3, which moved their unrelaxed slopes by under 0.2 mJ/m². They are also relaxed from four random fillings of that atom's d shell, and the lowest state counts.", "check_against_measurements": {"summary": "Six pure metals' faults were compared with the medians of electron microscopy's values (among them Cockayne 1971, Stobbs 1971, Jenkins 1972, Carter 1977, Mills 1989 and Balk 2001), and the ratio between two of them was about 30% off. Five solutes' slopes were 1.6 mJ/m² off for each at.%, against 2.7 for predicting no change: Sn in Ag (Ruff 1967), and in Cu, where ours were all steeper, Al (Carter 1977 and others), Mn (Phil. Mag. A 56, 161, 1987), Zn (Howie 1961) and Ge (J. Phys. Soc. Japan 18 Suppl. II, 118, 1963), the last two being single alloys of 8 to 10 at.% that we set against other studies' pure Cu. A sixth, Mg in Al (Kritzinger 1967), whose measured change is within its own error, was missed by 36. Those slopes took the pure metal as the zero. After tests in thicker stacks the third layer replaced it, and the same five are then 0.95 mJ/m² off, which is no fresh test. Differences between solutes were tested only within Cu, while nothing checks a solute in Au or the added volume.", "properties": {"slope of the stacking-fault energy": {"bar": "missed, with an error of 1.6 mJ/m² on five solutes in Cu and Ag, which is just at the bar and beats the 2.7 of predicting no change, though counting an imprecise measurement in Al would make both about 15, and the slope's zero has since been changed", "least_change_taken_as_resolved": "2.4 mJ/m² per at.%"}}}, "limits": "All is at 0 K. The solute takes the place of a metal atom and lies at random, so it doesn't gather at the fault, and whether it would dissolve or precipitate isn't tested. Each solute has six images of itself two bond lengths away in its layer, with their spins parallel. The third layer is the slope's zero, which leaves out whatever the solute does from afar, as by swelling the lattice. For six solutes in Cu, five of them picked since their third layer lay far from the pure metal's value, stacks of twelve layers gave slopes within 1.0 mJ/m² of these with their own farthest layer as the zero, and within 2.6 with the pure metal as the zero. All four slopes that were checked in Cu were 0.4 to 1.2 mJ/m² too negative, so the sign of a slope smaller than that is unsure. Lower states are sought only in the stacks with Fe or Co, from four other starts, which may miss one. Any other cell with spin starts from one state.", "values": [{"property": "volume that one dissolved atom adds", "value": 7.102, "unit": "Å³"}, {"property": "stacking-fault energy of the pure metal", "value": 51.074, "unit": "mJ/m²"}, {"property": "slope of the stacking-fault energy", "value": -2.788, "unit": "mJ/m² per at.%"}], "report": "Cu is fcc here, with a = 3.577 Å and a bulk modulus of 163 GPa.\nIn the grain, Na (in place of one Cu, 12 neighbours at 2.61 Å and the next at 3.56) changes the volume by +7.10 Å³, or +62% of one Cu atom's. The learned potential PET-OMat relaxed that cell, and r²SCAN's forces on it were too small to ask for a further step.\nAt 0 K, the intrinsic stacking fault of pure Cu costs 51.1 mJ/m². With Na as a quarter of the first, second or third layer from the fault, it costs 25.5, 47.5 or 53.9. In so thin a stack the solute's images can shift all three alike, so the third is taken as the zero. A random solution has the first two's differences from it on both sides of the fault, so each at.% changes the fault's energy by -2.79 mJ/m².", "cells": [{"cell": "clean grain", "dft_version": "0.2.0", "k_mesh": [6, 6, 6], "energy_eV": -716173.368090774, "stress_GPa": [[-0.0239, 0.0, -0.0], [0.0, -0.0239, -0.0], [-0.0, -0.0, -0.0239]], "total_site_moment_bohr_magnetons": 0.0, "start_made_by": "the ideal lattice", "start_angstrom": {"symbols": ["Cu", "Cu", "Cu", "Cu", "Cu", "Cu", "Cu", "Cu", "Cu", "Cu", "Cu", "Cu", "Cu", "Cu", "Cu", "Cu", "Cu", "Cu", "Cu", "Cu", "Cu", "Cu", "Cu", "Cu", "Cu", "Cu", "Cu", "Cu", "Cu", "Cu", "Cu", "Cu", "Cu", "Cu", "Cu", "Cu", "Cu", "Cu", "Cu", "Cu", "Cu", "Cu", "Cu", "Cu", "Cu", "Cu", "Cu", "Cu", "Cu", "Cu", "Cu", "Cu", "Cu", "Cu", "Cu", "Cu", "Cu", "Cu", "Cu", "Cu", "Cu", "Cu", "Cu", "Cu", "Cu", "Cu", "Cu", "Cu", "Cu", "Cu", "Cu", "Cu", "Cu", "Cu", "Cu", "Cu", "Cu", "Cu", "Cu", "Cu", "Cu", "Cu", "Cu", "Cu", "Cu", "Cu", "Cu", "Cu", "Cu", "Cu", "Cu", "Cu", "Cu", "Cu", "Cu", "Cu", "Cu", "Cu", "Cu", "Cu", "Cu", "Cu", "Cu", "Cu", "Cu", "Cu", "Cu", "Cu"], "cell": [[10.7304, 0.0, 0.0], [0.0, 10.7304, 0.0], [0.0, 0.0, 10.7304]], "positions": [[0.0, 0.0, 0.0], [0.0, 1.7884, 1.7884], [1.7884, 0.0, 1.7884], [1.7884, 1.7884, 0.0], [0.0, 0.0, 3.5768], [0.0, 1.7884, 5.3652], [1.7884, 0.0, 5.3652], [1.7884, 1.7884, 3.5768], [0.0, 0.0, 7.1536], [0.0, 1.7884, 8.942], [1.7884, 0.0, 8.942], [1.7884, 1.7884, 7.1536], [0.0, 3.5768, 0.0], [0.0, 5.3652, 1.7884], [1.7884, 3.5768, 1.7884], [1.7884, 5.3652, 0.0], [0.0, 3.5768, 3.5768], [0.0, 5.3652, 5.3652], [1.7884, 3.5768, 5.3652], [1.7884, 5.3652, 3.5768], [0.0, 3.5768, 7.1536], [0.0, 5.3652, 8.942], [1.7884, 3.5768, 8.942], [1.7884, 5.3652, 7.1536], [0.0, 7.1536, 0.0], [0.0, 8.942, 1.7884], [1.7884, 7.1536, 1.7884], [1.7884, 8.942, 0.0], [0.0, 7.1536, 3.5768], [0.0, 8.942, 5.3652], [1.7884, 7.1536, 5.3652], [1.7884, 8.942, 3.5768], [0.0, 7.1536, 7.1536], [0.0, 8.942, 8.942], [1.7884, 7.1536, 8.942], [1.7884, 8.942, 7.1536], [3.5768, 0.0, 0.0], [3.5768, 1.7884, 1.7884], [5.3652, 0.0, 1.7884], [5.3652, 1.7884, 0.0], [3.5768, 0.0, 3.5768], [3.5768, 1.7884, 5.3652], [5.3652, 0.0, 5.3652], [5.3652, 1.7884, 3.5768], [3.5768, 0.0, 7.1536], [3.5768, 1.7884, 8.942], [5.3652, 0.0, 8.942], [5.3652, 1.7884, 7.1536], [3.5768, 3.5768, 0.0], [3.5768, 5.3652, 1.7884], [5.3652, 3.5768, 1.7884], [5.3652, 5.3652, 0.0], [3.5768, 3.5768, 3.5768], [3.5768, 5.3652, 5.3652], [5.3652, 3.5768, 5.3652], [5.3652, 5.3652, 3.5768], [3.5768, 3.5768, 7.1536], [3.5768, 5.3652, 8.942], [5.3652, 3.5768, 8.942], [5.3652, 5.3652, 7.1536], [3.5768, 7.1536, 0.0], [3.5768, 8.942, 1.7884], [5.3652, 7.1536, 1.7884], [5.3652, 8.942, 0.0], [3.5768, 7.1536, 3.5768], [3.5768, 8.942, 5.3652], [5.3652, 7.1536, 5.3652], [5.3652, 8.942, 3.5768], [3.5768, 7.1536, 7.1536], [3.5768, 8.942, 8.942], [5.3652, 7.1536, 8.942], [5.3652, 8.942, 7.1536], [7.1536, 0.0, 0.0], [7.1536, 1.7884, 1.7884], [8.942, 0.0, 1.7884], [8.942, 1.7884, 0.0], [7.1536, 0.0, 3.5768], [7.1536, 1.7884, 5.3652], [8.942, 0.0, 5.3652], [8.942, 1.7884, 3.5768], [7.1536, 0.0, 7.1536], [7.1536, 1.7884, 8.942], [8.942, 0.0, 8.942], [8.942, 1.7884, 7.1536], [7.1536, 3.5768, 0.0], [7.1536, 5.3652, 1.7884], [8.942, 3.5768, 1.7884], [8.942, 5.3652, 0.0], [7.1536, 3.5768, 3.5768], [7.1536, 5.3652, 5.3652], [8.942, 3.5768, 5.3652], [8.942, 5.3652, 3.5768], [7.1536, 3.5768, 7.1536], [7.1536, 5.3652, 8.942], [8.942, 3.5768, 8.942], [8.942, 5.3652, 7.1536], [7.1536, 7.1536, 0.0], [7.1536, 8.942, 1.7884], [8.942, 7.1536, 1.7884], [8.942, 8.942, 0.0], [7.1536, 7.1536, 3.5768], [7.1536, 8.942, 5.3652], [8.942, 7.1536, 5.3652], [8.942, 8.942, 3.5768], [7.1536, 7.1536, 7.1536], [7.1536, 8.942, 8.942], [8.942, 7.1536, 8.942], [8.942, 8.942, 7.1536]]}, "relaxed_by_dft_angstrom": {"symbols": ["Cu", "Cu", "Cu", "Cu", "Cu", "Cu", "Cu", "Cu", "Cu", "Cu", "Cu", "Cu", "Cu", "Cu", "Cu", "Cu", "Cu", "Cu", "Cu", "Cu", "Cu", "Cu", "Cu", "Cu", "Cu", "Cu", "Cu", "Cu", "Cu", "Cu", "Cu", "Cu", "Cu", "Cu", "Cu", "Cu", "Cu", "Cu", "Cu", "Cu", "Cu", "Cu", "Cu", "Cu", "Cu", "Cu", "Cu", "Cu", "Cu", "Cu", "Cu", "Cu", "Cu", "Cu", "Cu", "Cu", "Cu", "Cu", "Cu", "Cu", "Cu", "Cu", "Cu", "Cu", "Cu", "Cu", "Cu", "Cu", "Cu", "Cu", "Cu", "Cu", "Cu", "Cu", "Cu", "Cu", "Cu", "Cu", "Cu", "Cu", "Cu", "Cu", "Cu", "Cu", "Cu", "Cu", "Cu", "Cu", "Cu", "Cu", "Cu", "Cu", "Cu", "Cu", "Cu", "Cu", "Cu", "Cu", "Cu", "Cu", "Cu", "Cu", "Cu", "Cu", "Cu", "Cu", "Cu", "Cu"], "cell": [[10.7304, 0.0, 0.0], [0.0, 10.7304, 0.0], [0.0, 0.0, 10.7304]], "positions": [[-0.0, -0.0, -0.0], [-0.0, 1.7884, 1.7884], [1.7884, -0.0, 1.7884], [1.7884, 1.7884, -0.0], [-0.0, -0.0, 3.5768], [-0.0, 1.7884, 5.3652], [1.7884, -0.0, 5.3652], [1.7884, 1.7884, 3.5768], [-0.0, -0.0, 7.1536], [-0.0, 1.7884, 8.942], [1.7884, -0.0, 8.942], [1.7884, 1.7884, 7.1536], [-0.0, 3.5768, -0.0], [-0.0, 5.3652, 1.7884], [1.7884, 3.5768, 1.7884], [1.7884, 5.3652, -0.0], [-0.0, 3.5768, 3.5768], [-0.0, 5.3652, 5.3652], [1.7884, 3.5768, 5.3652], [1.7884, 5.3652, 3.5768], [-0.0, 3.5768, 7.1536], [-0.0, 5.3652, 8.942], [1.7884, 3.5768, 8.942], [1.7884, 5.3652, 7.1536], [-0.0, 7.1536, -0.0], [-0.0, 8.942, 1.7884], [1.7884, 7.1536, 1.7884], [1.7884, 8.942, -0.0], [-0.0, 7.1536, 3.5768], [-0.0, 8.942, 5.3652], [1.7884, 7.1536, 5.3652], [1.7884, 8.942, 3.5768], [-0.0, 7.1536, 7.1536], [-0.0, 8.942, 8.942], [1.7884, 7.1536, 8.942], [1.7884, 8.942, 7.1536], [3.5768, -0.0, -0.0], [3.5768, 1.7884, 1.7884], [5.3652, -0.0, 1.7884], [5.3652, 1.7884, -0.0], [3.5768, -0.0, 3.5768], [3.5768, 1.7884, 5.3652], [5.3652, -0.0, 5.3652], [5.3652, 1.7884, 3.5768], [3.5768, -0.0, 7.1536], [3.5768, 1.7884, 8.942], [5.3652, -0.0, 8.942], [5.3652, 1.7884, 7.1536], [3.5768, 3.5768, -0.0], [3.5768, 5.3652, 1.7884], [5.3652, 3.5768, 1.7884], [5.3652, 5.3652, -0.0], [3.5768, 3.5768, 3.5768], [3.5768, 5.3652, 5.3652], [5.3652, 3.5768, 5.3652], [5.3652, 5.3652, 3.5768], [3.5768, 3.5768, 7.1536], [3.5768, 5.3652, 8.942], [5.3652, 3.5768, 8.942], [5.3652, 5.3652, 7.1536], [3.5768, 7.1536, -0.0], [3.5768, 8.942, 1.7884], [5.3652, 7.1536, 1.7884], [5.3652, 8.942, -0.0], [3.5768, 7.1536, 3.5768], [3.5768, 8.942, 5.3652], [5.3652, 7.1536, 5.3652], [5.3652, 8.942, 3.5768], [3.5768, 7.1536, 7.1536], [3.5768, 8.942, 8.942], [5.3652, 7.1536, 8.942], [5.3652, 8.942, 7.1536], [7.1536, -0.0, -0.0], [7.1536, 1.7884, 1.7884], [8.942, -0.0, 1.7884], [8.942, 1.7884, -0.0], [7.1536, -0.0, 3.5768], [7.1536, 1.7884, 5.3652], [8.942, -0.0, 5.3652], [8.942, 1.7884, 3.5768], [7.1536, -0.0, 7.1536], [7.1536, 1.7884, 8.942], [8.942, -0.0, 8.942], [8.942, 1.7884, 7.1536], [7.1536, 3.5768, -0.0], [7.1536, 5.3652, 1.7884], [8.942, 3.5768, 1.7884], [8.942, 5.3652, -0.0], [7.1536, 3.5768, 3.5768], [7.1536, 5.3652, 5.3652], [8.942, 3.5768, 5.3652], [8.942, 5.3652, 3.5768], [7.1536, 3.5768, 7.1536], [7.1536, 5.3652, 8.942], [8.942, 3.5768, 8.942], [8.942, 5.3652, 7.1536], [7.1536, 7.1536, -0.0], [7.1536, 8.942, 1.7884], [8.942, 7.1536, 1.7884], [8.942, 8.942, -0.0], [7.1536, 7.1536, 3.5768], [7.1536, 8.942, 5.3652], [8.942, 7.1536, 5.3652], [8.942, 8.942, 3.5768], [7.1536, 7.1536, 7.1536], [7.1536, 8.942, 8.942], [8.942, 7.1536, 8.942], [8.942, 8.942, 7.1536]]}}, {"cell": "grain with one Na", "site": "in place of one Cu, 12 neighbours at 2.61 Å and the next at 3.56", "energy_from_the_grain_eV": 0.0, "k_mesh": [6, 6, 6], "energy_eV": -711029.157726372, "stress_GPa": [[-0.962, -0.0, -0.0], [-0.0, -0.962, 0.0], [-0.0, 0.0, -0.962]], "total_site_moment_bohr_magnetons": 0.0, "start_made_by": "relaxation in the learned potential PET-OMat", "start_angstrom": {"symbols": ["Na", "Cu", "Cu", "Cu", "Cu", "Cu", "Cu", "Cu", "Cu", "Cu", "Cu", "Cu", "Cu", "Cu", "Cu", "Cu", "Cu", "Cu", "Cu", "Cu", "Cu", "Cu", "Cu", "Cu", "Cu", "Cu", "Cu", "Cu", "Cu", "Cu", "Cu", "Cu", "Cu", "Cu", "Cu", "Cu", "Cu", "Cu", "Cu", "Cu", "Cu", "Cu", "Cu", "Cu", "Cu", "Cu", "Cu", "Cu", "Cu", "Cu", "Cu", "Cu", "Cu", "Cu", "Cu", "Cu", "Cu", "Cu", "Cu", "Cu", "Cu", "Cu", "Cu", "Cu", "Cu", "Cu", "Cu", "Cu", "Cu", "Cu", "Cu", "Cu", "Cu", "Cu", "Cu", "Cu", "Cu", "Cu", "Cu", "Cu", "Cu", "Cu", "Cu", "Cu", "Cu", "Cu", "Cu", "Cu", "Cu", "Cu", "Cu", "Cu", "Cu", "Cu", "Cu", "Cu", "Cu", "Cu", "Cu", "Cu", "Cu", "Cu", "Cu", "Cu", "Cu", "Cu", "Cu", "Cu"], "cell": [[10.7304, 0.0, 0.0], [0.0, 10.7304, 0.0], [0.0, 0.0, 10.7304]], "positions": [[0.001142, 0.002503, 0.005775], [0.001142, 1.846236, 1.849508], [1.844874, 0.002503, 1.849508], [1.844874, 1.846236, 0.005775], [0.001142, 0.002503, 3.562868], [0.001142, 1.787767, 5.370975], [1.786406, 0.002503, 5.370975], [1.796628, 1.79799, 3.593338], [0.001142, 0.002503, 7.179082], [0.001142, 1.846236, 8.892442], [1.844874, 0.002503, 8.892442], [1.796628, 1.79799, 7.148613], [0.001142, 3.559596, 0.005775], [0.001142, 5.367703, 1.791039], [1.796628, 3.590066, 1.801262], [1.786406, 5.367703, 0.005775], [0.001142, 3.600774, 3.604046], [0.001142, 5.367703, 5.370975], [1.794648, 3.582515, 5.370975], [1.794648, 5.367703, 3.585787], [0.001142, 3.600774, 7.137905], [0.001142, 5.367703, 8.950911], [1.796628, 3.590066, 8.940689], [1.794648, 5.367703, 7.156163], [0.001142, 7.17581, 0.005775], [0.001142, 8.889171, 1.849508], [1.796628, 7.145341, 1.801262], [1.844874, 8.889171, 0.005775], [0.001142, 7.134633, 3.604046], [0.001142, 8.947639, 5.370975], [1.794648, 7.152892, 5.370975], [1.796628, 8.937417, 3.593338], [0.001142, 7.134633, 7.137905], [0.001142, 8.889171, 8.892442], [1.796628, 7.145341, 8.940689], [1.796628, 8.937417, 7.148613], [3.558235, 0.002503, 0.005775], [3.588704, 1.79799, 1.801262], [5.366342, 0.002503, 1.791039], [5.366342, 1.787767, 0.005775], [3.599412, 0.002503, 3.604046], [3.581153, 1.79601, 5.370975], [5.366342, 0.002503, 5.370975], [5.366342, 1.79601, 3.585787], [3.599412, 0.002503, 7.137905], [3.588704, 1.79799, 8.940689], [5.366342, 0.002503, 8.950911], [5.366342, 1.79601, 7.156163], [3.599412, 3.600774, 0.005775], [3.581153, 5.367703, 1.799281], [5.366342, 3.582515, 1.799281], [5.366342, 5.367703, 0.005775], [3.581546, 3.582907, 3.586179], [3.581098, 5.367703, 5.370975], [5.366342, 3.582459, 5.370975], [5.366342, 5.367703, 3.585731], [3.581546, 3.582907, 7.155771], [3.581153, 5.367703, 8.942669], [5.366342, 3.582515, 8.942669], [5.366342, 5.367703, 7.156219], [3.599412, 7.134633, 0.005775], [3.588704, 8.937417, 1.801262], [5.366342, 7.152892, 1.799281], [5.366342, 8.947639, 0.005775], [3.581546, 7.152499, 3.586179], [3.581153, 8.939397, 5.370975], [5.366342, 7.152947, 5.370975], [5.366342, 8.939397, 3.585787], [3.581546, 7.152499, 7.155771], [3.588704, 8.937417, 8.940689], [5.366342, 7.152892, 8.942669], [5.366342, 8.939397, 7.156163], [7.174448, 0.002503, 0.005775], [7.143979, 1.79799, 1.801262], [8.887809, 0.002503, 1.849508], [8.887809, 1.846236, 0.005775], [7.133271, 0.002503, 3.604046], [7.15153, 1.79601, 5.370975], [8.946277, 0.002503, 5.370975], [8.936055, 1.79799, 3.593338], [7.133271, 0.002503, 7.137905], [7.143979, 1.79799, 8.940689], [8.887809, 0.002503, 8.892442], [8.936055, 1.79799, 7.148613], [7.133271, 3.600774, 0.005775], [7.15153, 5.367703, 1.799281], [8.936055, 3.590066, 1.801262], [8.946277, 5.367703, 0.005775], [7.151137, 3.582907, 3.586179], [7.151585, 5.367703, 5.370975], [8.938035, 3.582515, 5.370975], [8.938035, 5.367703, 3.585787], [7.151137, 3.582907, 7.155771], [7.15153, 5.367703, 8.942669], [8.936055, 3.590066, 8.940689], [8.938035, 5.367703, 7.156163], [7.133271, 7.134633, 0.005775], [7.143979, 8.937417, 1.801262], [8.936055, 7.145341, 1.801262], [8.887809, 8.889171, 0.005775], [7.151137, 7.152499, 3.586179], [7.15153, 8.939397, 5.370975], [8.938035, 7.152892, 5.370975], [8.936055, 8.937417, 3.593338], [7.151137, 7.152499, 7.155771], [7.143979, 8.937417, 8.940689], [8.936055, 7.145341, 8.940689], [8.936055, 8.937417, 7.148613]]}, "relaxed_by_dft_angstrom": {"symbols": ["Na", "Cu", "Cu", "Cu", "Cu", "Cu", "Cu", "Cu", "Cu", "Cu", "Cu", "Cu", "Cu", "Cu", "Cu", "Cu", "Cu", "Cu", "Cu", "Cu", "Cu", "Cu", "Cu", "Cu", "Cu", "Cu", "Cu", "Cu", "Cu", "Cu", "Cu", "Cu", "Cu", "Cu", "Cu", "Cu", "Cu", "Cu", "Cu", "Cu", "Cu", "Cu", "Cu", "Cu", "Cu", "Cu", "Cu", "Cu", "Cu", "Cu", "Cu", "Cu", "Cu", "Cu", "Cu", "Cu", "Cu", "Cu", "Cu", "Cu", "Cu", "Cu", "Cu", "Cu", "Cu", "Cu", "Cu", "Cu", "Cu", "Cu", "Cu", "Cu", "Cu", "Cu", "Cu", "Cu", "Cu", "Cu", "Cu", "Cu", "Cu", "Cu", "Cu", "Cu", "Cu", "Cu", "Cu", "Cu", "Cu", "Cu", "Cu", "Cu", "Cu", "Cu", "Cu", "Cu", "Cu", "Cu", "Cu", "Cu", "Cu", "Cu", "Cu", "Cu", "Cu", "Cu", "Cu", "Cu"], "cell": [[10.7304, 0.0, 0.0], [0.0, 10.7304, 0.0], [0.0, 0.0, 10.7304]], "positions": [[0.001142, 0.002503, 0.005775], [0.001142, 1.846236, 1.849508], [1.844874, 0.002503, 1.849508], [1.844874, 1.846236, 0.005775], [0.001142, 0.002503, 3.562868], [0.001142, 1.787767, 5.370975], [1.786406, 0.002503, 5.370975], [1.796628, 1.79799, 3.593338], [0.001142, 0.002503, 7.179082], [0.001142, 1.846236, 8.892442], [1.844874, 0.002503, 8.892442], [1.796628, 1.79799, 7.148613], [0.001142, 3.559596, 0.005775], [0.001142, 5.367703, 1.791039], [1.796628, 3.590066, 1.801262], [1.786406, 5.367703, 0.005775], [0.001142, 3.600774, 3.604046], [0.001142, 5.367703, 5.370975], [1.794648, 3.582515, 5.370975], [1.794648, 5.367703, 3.585787], [0.001142, 3.600774, 7.137905], [0.001142, 5.367703, 8.950911], [1.796628, 3.590066, 8.940689], [1.794648, 5.367703, 7.156163], [0.001142, 7.17581, 0.005775], [0.001142, 8.889171, 1.849508], [1.796628, 7.145341, 1.801262], [1.844874, 8.889171, 0.005775], [0.001142, 7.134633, 3.604046], [0.001142, 8.947639, 5.370975], [1.794648, 7.152892, 5.370975], [1.796628, 8.937417, 3.593338], [0.001142, 7.134633, 7.137905], [0.001142, 8.889171, 8.892442], [1.796628, 7.145341, 8.940689], [1.796628, 8.937417, 7.148613], [3.558235, 0.002503, 0.005775], [3.588704, 1.79799, 1.801262], [5.366342, 0.002503, 1.791039], [5.366342, 1.787767, 0.005775], [3.599412, 0.002503, 3.604046], [3.581153, 1.79601, 5.370975], [5.366342, 0.002503, 5.370975], [5.366342, 1.79601, 3.585787], [3.599412, 0.002503, 7.137905], [3.588704, 1.79799, 8.940689], [5.366342, 0.002503, 8.950911], [5.366342, 1.79601, 7.156163], [3.599412, 3.600774, 0.005775], [3.581153, 5.367703, 1.799281], [5.366342, 3.582515, 1.799281], [5.366342, 5.367703, 0.005775], [3.581546, 3.582907, 3.586179], [3.581098, 5.367703, 5.370975], [5.366342, 3.582459, 5.370975], [5.366342, 5.367703, 3.585731], [3.581546, 3.582907, 7.155771], [3.581153, 5.367703, 8.942669], [5.366342, 3.582515, 8.942669], [5.366342, 5.367703, 7.156219], [3.599412, 7.134633, 0.005775], [3.588704, 8.937417, 1.801262], [5.366342, 7.152892, 1.799281], [5.366342, 8.947639, 0.005775], [3.581546, 7.152499, 3.586179], [3.581153, 8.939397, 5.370975], [5.366342, 7.152947, 5.370975], [5.366342, 8.939397, 3.585787], [3.581546, 7.152499, 7.155771], [3.588704, 8.937417, 8.940689], [5.366342, 7.152892, 8.942669], [5.366342, 8.939397, 7.156163], [7.174448, 0.002503, 0.005775], [7.143979, 1.79799, 1.801262], [8.887809, 0.002503, 1.849508], [8.887809, 1.846236, 0.005775], [7.133271, 0.002503, 3.604046], [7.15153, 1.79601, 5.370975], [8.946278, 0.002503, 5.370975], [8.936055, 1.79799, 3.593338], [7.133271, 0.002503, 7.137905], [7.143979, 1.79799, 8.940689], [8.887809, 0.002503, 8.892442], [8.936055, 1.79799, 7.148613], [7.133271, 3.600774, 0.005775], [7.15153, 5.367703, 1.799281], [8.936055, 3.590066, 1.801262], [8.946278, 5.367703, 0.005775], [7.151138, 3.582907, 3.586179], [7.151586, 5.367703, 5.370975], [8.938035, 3.582515, 5.370975], [8.938035, 5.367703, 3.585787], [7.151138, 3.582907, 7.155771], [7.15153, 5.367703, 8.942669], [8.936055, 3.590066, 8.940689], [8.938035, 5.367703, 7.156163], [7.133271, 7.134633, 0.005775], [7.143979, 8.937417, 1.801262], [8.936055, 7.145341, 1.801262], [8.887809, 8.889171, 0.005775], [7.151138, 7.152499, 3.586179], [7.15153, 8.939397, 5.370975], [8.938035, 7.152892, 5.370975], [8.936055, 8.937417, 3.593338], [7.151138, 7.152499, 7.155771], [7.143979, 8.937417, 8.940689], [8.936055, 7.145341, 8.940689], [8.936055, 8.937417, 7.148613]]}}, {"cell": "close-packed stack, pure, with no fault", "dft_version": "0.2.0", "k_mesh": [17, 17, 6], "energy_eV": -159149.63501118048, "stress_GPa": [[0.0188, -0.0, 0.0], [-0.0, 0.0188, -0.0], [0.0, -0.0, -0.026]], "total_site_moment_bohr_magnetons": 0.0, "start_made_by": "the ideal lattice", "start_angstrom": {"symbols": ["Cu", "Cu", "Cu", "Cu", "Cu", "Cu", "Cu", "Cu", "Cu", "Cu", "Cu", "Cu", "Cu", "Cu", "Cu", "Cu", "Cu", "Cu", "Cu", "Cu", "Cu", "Cu", "Cu", "Cu"], "cell": [[5.058642, -0.0, 0.0], [2.529321, 4.380912, 0.0], [0.0, -0.0, 12.391091]], "positions": [[0.0, 0.0, 0.0], [1.26466, 2.190456, 0.0], [2.529321, -0.0, 0.0], [3.793981, 2.190456, 0.0], [1.26466, 0.730152, 2.065182], [2.529321, 2.920608, 2.065182], [3.793981, 0.730152, 2.065182], [5.058642, 2.920608, 2.065182], [2.529321, 1.460304, 4.130364], [3.793981, 3.65076, 4.130364], [5.058642, 1.460304, 4.130364], [6.323302, 3.65076, 4.130364], [3.793981, 2.190456, 6.195546], [2.529321, -0.0, 6.195546], [1.26466, 2.190456, 6.195546], [0.0, -0.0, 6.195546], [5.058642, 2.920608, 8.260728], [3.793981, 0.730152, 8.260728], [2.529321, 2.920608, 8.260728], [1.26466, 0.730152, 8.260728], [6.323302, 3.65076, 10.32591], [5.058642, 1.460304, 10.32591], [3.793981, 3.65076, 10.32591], [2.529321, 1.460304, 10.32591]]}, "relaxed_by_dft_angstrom": {"symbols": ["Cu", "Cu", "Cu", "Cu", "Cu", "Cu", "Cu", "Cu", "Cu", "Cu", "Cu", "Cu", "Cu", "Cu", "Cu", "Cu", "Cu", "Cu", "Cu", "Cu", "Cu", "Cu", "Cu", "Cu"], "cell": [[5.058642, 0.0, 0.0], [2.529321, 4.380912, 0.0], [0.0, 0.0, 12.391091]], "positions": [[-0.0, -0.0, 0.0], [1.26466, 2.190456, 0.0], [2.529321, -0.0, 0.0], [3.793981, 2.190456, 0.0], [1.26466, 0.730152, 2.065182], [2.529321, 2.920608, 2.065182], [3.793981, 0.730152, 2.065182], [5.058642, 2.920608, 2.065182], [2.529321, 1.460304, 4.130364], [3.793981, 3.65076, 4.130364], [5.058642, 1.460304, 4.130364], [6.323302, 3.65076, 4.130364], [3.793981, 2.190456, 6.195546], [2.529321, -0.0, 6.195546], [1.26466, 2.190456, 6.195546], [-0.0, -0.0, 6.195546], [5.058642, 2.920608, 8.260728], [3.793981, 0.730152, 8.260728], [2.529321, 2.920608, 8.260728], [1.26466, 0.730152, 8.260728], [6.323302, 3.65076, 10.32591], [5.058642, 1.460304, 10.32591], [3.793981, 3.65076, 10.32591], [2.529321, 1.460304, 10.32591]]}}, {"cell": "close-packed stack, pure, with a fault", "dft_version": "0.2.0", "k_mesh": [17, 17, 6], "energy_eV": -159149.56436518327, "stress_GPa": [[0.0863, -0.001, 0.0045], [-0.001, 0.0851, -0.0026], [0.0045, -0.0026, -0.3107]], "total_site_moment_bohr_magnetons": 0.0, "start_made_by": "the ideal lattice", "start_angstrom": {"symbols": ["Cu", "Cu", "Cu", "Cu", "Cu", "Cu", "Cu", "Cu", "Cu", "Cu", "Cu", "Cu", "Cu", "Cu", "Cu", "Cu", "Cu", "Cu", "Cu", "Cu", "Cu", "Cu", "Cu", "Cu"], "cell": [[5.058642, -0.0, 0.0], [2.529321, 4.380912, 0.0], [-1.26466, 0.730152, 12.391091]], "positions": [[0.0, 0.0, 0.0], [1.26466, 2.190456, 0.0], [2.529321, -0.0, 0.0], [3.793981, 2.190456, 0.0], [1.26466, 0.730152, 2.065182], [2.529321, 2.920608, 2.065182], [3.793981, 0.730152, 2.065182], [5.058642, 2.920608, 2.065182], [2.529321, 1.460304, 4.130364], [3.793981, 3.65076, 4.130364], [5.058642, 1.460304, 4.130364], [6.323302, 3.65076, 4.130364], [3.793981, 2.190456, 6.195546], [5.058642, 4.380912, 6.195546], [1.26466, 2.190456, 6.195546], [2.529321, 4.380912, 6.195546], [5.058642, 2.920608, 8.260728], [3.793981, 0.730152, 8.260728], [2.529321, 2.920608, 8.260728], [1.26466, 0.730152, 8.260728], [1.26466, 3.65076, 10.32591], [0.0, 1.460304, 10.32591], [3.793981, 3.65076, 10.32591], [2.529321, 1.460304, 10.32591]]}, "relaxed_by_dft_angstrom": {"symbols": ["Cu", "Cu", "Cu", "Cu", "Cu", "Cu", "Cu", "Cu", "Cu", "Cu", "Cu", "Cu", "Cu", "Cu", "Cu", "Cu", "Cu", "Cu", "Cu", "Cu", "Cu", "Cu", "Cu", "Cu"], "cell": [[5.058642, 0.0, 0.0], [2.529321, 4.380912, 0.0], [-1.26466, 0.730152, 12.391091]], "positions": [[2.9e-05, -1.7e-05, 0.003569], [1.264689, 2.190439, 0.003569], [2.52935, -1.7e-05, 0.003569], [3.79401, 2.190439, 0.003569], [1.264682, 0.730139, 2.069665], [2.529342, 2.920595, 2.069665], [3.794003, 0.730139, 2.069665], [5.058663, 2.920595, 2.069665], [2.52933, 1.460299, 4.131481], [3.793991, 3.650755, 4.131481], [5.058651, 1.460299, 4.131481], [6.323312, 3.650755, 4.131481], [3.793972, 2.190461, 6.194429], [5.058632, 4.380917, 6.194429], [1.264651, 2.190461, 6.194429], [2.529311, 4.380917, 6.194429], [5.05862, 2.920621, 8.256245], [3.79396, 0.730165, 8.256245], [2.529299, 2.920621, 8.256245], [1.264639, 0.730165, 8.256245], [1.264631, 3.650777, 10.322341], [-2.9e-05, 1.460321, 10.322341], [3.793952, 3.650777, 10.322341], [2.529292, 1.460321, 10.322341]]}}, {"cell": "close-packed stack, one Na, with no fault", "k_mesh": [17, 17, 6], "energy_eV": -154005.4388328725, "stress_GPa": [[0.2649, -0.0, 0.0], [-0.0, 0.2649, 0.0], [0.0, 0.0, -0.2058]], "total_site_moment_bohr_magnetons": 0.0, "start_made_by": "the ideal lattice", "start_angstrom": {"symbols": ["Na", "Cu", "Cu", "Cu", "Cu", "Cu", "Cu", "Cu", "Cu", "Cu", "Cu", "Cu", "Cu", "Cu", "Cu", "Cu", "Cu", "Cu", "Cu", "Cu", "Cu", "Cu", "Cu", "Cu"], "cell": [[5.101068, 0.0, 0.0], [2.550534, 4.417655, 0.0], [0.0, -0.0, 12.495015]], "positions": [[0.0, 0.0, 0.0], [1.275267, 2.208827, 0.0], [2.550534, 0.0, 0.0], [3.825801, 2.208827, 0.0], [1.275267, 0.736276, 2.082502], [2.550534, 2.945103, 2.082502], [3.825801, 0.736276, 2.082502], [5.101068, 2.945103, 2.082502], [2.550534, 1.472552, 4.165005], [3.825801, 3.681379, 4.165005], [5.101068, 1.472552, 4.165005], [6.376335, 3.681379, 4.165005], [3.825801, 2.208827, 6.247507], [2.550534, -0.0, 6.247507], [1.275267, 2.208827, 6.247507], [-0.0, -0.0, 6.247507], [5.101068, 2.945103, 8.33001], [3.825801, 0.736276, 8.33001], [2.550534, 2.945103, 8.33001], [1.275267, 0.736276, 8.33001], [6.376335, 3.681379, 10.412512], [5.101068, 1.472552, 10.412512], [3.825801, 3.681379, 10.412512], [2.550534, 1.472552, 10.412512]]}, "relaxed_by_dft_angstrom": {"symbols": ["Na", "Cu", "Cu", "Cu", "Cu", "Cu", "Cu", "Cu", "Cu", "Cu", "Cu", "Cu", "Cu", "Cu", "Cu", "Cu", "Cu", "Cu", "Cu", "Cu", "Cu", "Cu", "Cu", "Cu"], "cell": [[5.101068, 0.0, 0.0], [2.550534, 4.417655, 0.0], [0.0, 0.0, 12.495015]], "positions": [[-0.0, -0.0, -0.0], [1.275267, 2.208827, -0.0], [2.550534, -0.0, -0.0], [3.825801, 2.208827, -0.0], [1.302749, 0.752143, 2.17002], [2.550534, 2.91337, 2.17002], [3.798319, 0.752143, 2.17002], [5.101068, 2.945103, 2.058387], [2.550534, 1.472552, 4.234154], [3.831575, 3.678046, 4.183625], [5.101068, 1.479218, 4.183625], [6.370561, 3.678046, 4.183625], [3.825801, 2.208827, 6.247507], [2.550534, -0.0, 6.247507], [1.275267, 2.208827, 6.247507], [-0.0, -0.0, 6.247507], [5.101068, 2.945103, 8.26086], [3.820027, 0.739609, 8.311389], [2.550534, 2.938436, 8.311389], [1.281041, 0.739609, 8.311389], [6.348853, 3.665512, 10.324994], [5.101068, 1.504285, 10.324994], [3.853283, 3.665512, 10.324994], [2.550534, 1.472552, 10.436628]]}}, {"cell": "close-packed stack, one Na in layer 1 from a fault", "k_mesh": [17, 17, 6], "energy_eV": -154005.40300471816, "stress_GPa": [[0.268, 0.0084, 0.028], [0.0084, 0.2777, -0.0162], [0.028, -0.0162, -0.3619]], "total_site_moment_bohr_magnetons": 0.0, "start_made_by": "the ideal lattice", "start_angstrom": {"symbols": ["Na", "Cu", "Cu", "Cu", "Cu", "Cu", "Cu", "Cu", "Cu", "Cu", "Cu", "Cu", "Cu", "Cu", "Cu", "Cu", "Cu", "Cu", "Cu", "Cu", "Cu", "Cu", "Cu", "Cu"], "cell": [[5.101068, 0.0, 0.0], [2.550534, 4.417655, 0.0], [-1.275267, 0.736276, 12.495015]], "positions": [[0.0, 0.0, 0.0], [1.275267, 2.208827, 0.0], [2.550534, 0.0, 0.0], [3.825801, 2.208827, 0.0], [1.275267, 0.736276, 2.082502], [2.550534, 2.945103, 2.082502], [3.825801, 0.736276, 2.082502], [5.101068, 2.945103, 2.082502], [2.550534, 1.472552, 4.165005], [3.825801, 3.681379, 4.165005], [5.101068, 1.472552, 4.165005], [6.376335, 3.681379, 4.165005], [3.825801, 2.208827, 6.247507], [5.101068, 4.417655, 6.247507], [1.275267, 2.208827, 6.247507], [2.550534, 4.417655, 6.247507], [5.101068, 2.945103, 8.33001], [3.825801, 0.736276, 8.33001], [2.550534, 2.945103, 8.33001], [1.275267, 0.736276, 8.33001], [1.275267, 3.681379, 10.412512], [0.0, 1.472552, 10.412512], [3.825801, 3.681379, 10.412512], [2.550534, 1.472552, 10.412512]]}, "relaxed_by_dft_angstrom": {"symbols": ["Na", "Cu", "Cu", "Cu", "Cu", "Cu", "Cu", "Cu", "Cu", "Cu", "Cu", "Cu", "Cu", "Cu", "Cu", "Cu", "Cu", "Cu", "Cu", "Cu", "Cu", "Cu", "Cu", "Cu"], "cell": [[5.101068, 0.0, 0.0], [2.550534, 4.417655, 0.0], [-1.275267, 0.736276, 12.495015]], "positions": [[-0.00021, 0.000121, -7.3e-05], [1.290881, 2.199813, 0.004353], [2.550678, 0.017463, 0.002658], [3.81075, 2.199971, 0.002658], [1.302935, 0.75152, 2.173476], [2.551166, 2.91352, 2.173476], [3.798302, 0.752152, 2.174765], [5.100783, 2.945268, 2.053985], [2.549107, 1.473376, 4.240303], [3.832457, 3.677536, 4.183651], [5.101776, 1.481492, 4.182137], [6.368946, 3.676296, 4.182137], [3.830315, 2.209365, 6.248563], [5.102859, 4.413477, 6.248563], [1.270634, 2.211503, 6.256279], [2.548602, 4.41877, 6.234413], [5.090288, 2.951327, 8.296315], [3.826002, 0.73616, 8.305823], [2.560308, 2.95185, 8.290239], [1.274311, 0.724438, 8.290239], [1.276282, 3.650108, 10.324982], [0.027589, 1.487308, 10.324982], [3.82611, 3.681201, 10.432908], [2.524083, 1.487823, 10.32331]]}}, {"cell": "close-packed stack, one Na in layer 2 from a fault", "k_mesh": [17, 17, 6], "energy_eV": -154005.37200107708, "stress_GPa": [[0.3, 0.0087, 0.0264], [0.0087, 0.31, -0.0153], [0.0264, -0.0153, -0.4158]], "total_site_moment_bohr_magnetons": 0.0, "start_made_by": "the ideal lattice", "start_angstrom": {"symbols": ["Cu", "Cu", "Cu", "Cu", "Na", "Cu", "Cu", "Cu", "Cu", "Cu", "Cu", "Cu", "Cu", "Cu", "Cu", "Cu", "Cu", "Cu", "Cu", "Cu", "Cu", "Cu", "Cu", "Cu"], "cell": [[5.101068, 0.0, 0.0], [2.550534, 4.417655, 0.0], [-1.275267, 0.736276, 12.495015]], "positions": [[0.0, 0.0, 0.0], [1.275267, 2.208827, 0.0], [2.550534, 0.0, 0.0], [3.825801, 2.208827, 0.0], [1.275267, 0.736276, 2.082502], [2.550534, 2.945103, 2.082502], [3.825801, 0.736276, 2.082502], [5.101068, 2.945103, 2.082502], [2.550534, 1.472552, 4.165005], [3.825801, 3.681379, 4.165005], [5.101068, 1.472552, 4.165005], [6.376335, 3.681379, 4.165005], [3.825801, 2.208827, 6.247507], [5.101068, 4.417655, 6.247507], [1.275267, 2.208827, 6.247507], [2.550534, 4.417655, 6.247507], [5.101068, 2.945103, 8.33001], [3.825801, 0.736276, 8.33001], [2.550534, 2.945103, 8.33001], [1.275267, 0.736276, 8.33001], [1.275267, 3.681379, 10.412512], [0.0, 1.472552, 10.412512], [3.825801, 3.681379, 10.412512], [2.550534, 1.472552, 10.412512]]}, "relaxed_by_dft_angstrom": {"symbols": ["Cu", "Cu", "Cu", "Cu", "Na", "Cu", "Cu", "Cu", "Cu", "Cu", "Cu", "Cu", "Cu", "Cu", "Cu", "Cu", "Cu", "Cu", "Cu", "Cu", "Cu", "Cu", "Cu", "Cu"], "cell": [[5.101068, 0.0, 0.0], [2.550534, 4.417655, 0.0], [-1.275267, 0.736276, 12.495015]], "positions": [[-0.028564, -0.015151, -0.080059], [1.274106, 2.24114, -0.080059], [2.578208, -0.015978, -0.081836], [3.825592, 2.208948, 0.019133], [1.275985, 0.735861, 2.084596], [2.551813, 2.944365, 2.08654], [3.826204, 0.737323, 2.086144], [5.100363, 2.944231, 2.086144], [2.578834, 1.488201, 4.253167], [3.826398, 3.649046, 4.253167], [5.072853, 1.488842, 4.251976], [6.376375, 3.681356, 4.141631], [3.82669, 2.208314, 6.319471], [5.107077, 4.414186, 6.266886], [1.27476, 2.215717, 6.261795], [2.544313, 4.414649, 6.261795], [5.10583, 2.945933, 8.331905], [3.827464, 0.731737, 8.331905], [2.545404, 2.948065, 8.321317], [1.273308, 0.737407, 8.318966], [1.285197, 3.675646, 10.379476], [2.9e-05, 1.472535, 10.391599], [3.816385, 3.67618, 10.372241], [2.550328, 1.483306, 10.372241]]}}, {"cell": "close-packed stack, one Na in layer 3 from a fault", "k_mesh": [17, 17, 6], "energy_eV": -154005.36299176147, "stress_GPa": [[0.3301, 0.0079, 0.0227], [0.0079, 0.3393, -0.0131], [0.0227, -0.0131, -0.445]], "total_site_moment_bohr_magnetons": 0.0, "start_made_by": "the ideal lattice", "start_angstrom": {"symbols": ["Cu", "Cu", "Cu", "Cu", "Cu", "Cu", "Cu", "Cu", "Na", "Cu", "Cu", "Cu", "Cu", "Cu", "Cu", "Cu", "Cu", "Cu", "Cu", "Cu", "Cu", "Cu", "Cu", "Cu"], "cell": [[5.101068, 0.0, 0.0], [2.550534, 4.417655, 0.0], [-1.275267, 0.736276, 12.495015]], "positions": [[0.0, 0.0, 0.0], [1.275267, 2.208827, 0.0], [2.550534, 0.0, 0.0], [3.825801, 2.208827, 0.0], [1.275267, 0.736276, 2.082502], [2.550534, 2.945103, 2.082502], [3.825801, 0.736276, 2.082502], [5.101068, 2.945103, 2.082502], [2.550534, 1.472552, 4.165005], [3.825801, 3.681379, 4.165005], [5.101068, 1.472552, 4.165005], [6.376335, 3.681379, 4.165005], [3.825801, 2.208827, 6.247507], [5.101068, 4.417655, 6.247507], [1.275267, 2.208827, 6.247507], [2.550534, 4.417655, 6.247507], [5.101068, 2.945103, 8.33001], [3.825801, 0.736276, 8.33001], [2.550534, 2.945103, 8.33001], [1.275267, 0.736276, 8.33001], [1.275267, 3.681379, 10.412512], [0.0, 1.472552, 10.412512], [3.825801, 3.681379, 10.412512], [2.550534, 1.472552, 10.412512]]}, "relaxed_by_dft_angstrom": {"symbols": ["Cu", "Cu", "Cu", "Cu", "Cu", "Cu", "Cu", "Cu", "Na", "Cu", "Cu", "Cu", "Cu", "Cu", "Cu", "Cu", "Cu", "Cu", "Cu", "Cu", "Cu", "Cu", "Cu", "Cu"], "cell": [[5.101068, 0.0, 0.0], [2.550534, 4.417655, 0.0], [-1.275267, 0.736276, 12.495015]], "positions": [[-0.001285, 0.000742, -0.069719], [1.270583, 2.211532, -0.013953], [2.551261, -0.005165, -0.012889], [3.830637, 2.21078, -0.012889], [1.247159, 0.720082, 2.000422], [2.550504, 2.977542, 2.000422], [3.854198, 0.719881, 2.000668], [5.101258, 2.944994, 2.109986], [2.550235, 1.472724, 4.166917], [3.825736, 3.681417, 4.165369], [5.100837, 1.472687, 4.165963], [6.376102, 3.681512, 4.165963], [3.853862, 2.224982, 6.333173], [5.101108, 4.385276, 6.333173], [1.246745, 2.225295, 6.333701], [2.550482, 4.417685, 6.222259], [5.099793, 2.945839, 8.399043], [3.83169, 0.732876, 8.343406], [2.551161, 2.952759, 8.341899], [1.26895, 0.731905, 8.341899], [1.280479, 3.678169, 10.40938], [0.005386, 1.469643, 10.40938], [3.821756, 3.683714, 10.418921], [2.546313, 1.474989, 10.397652]]}}], "run_times": ["r²SCAN equation of state in the DFT code (1 atoms): 16 s on 16 vCPUs (Intel Xeon).", "vibrations with the learned potential PET-OMat (108 atoms): 66 s on 16 vCPUs (Intel Xeon).", "search for sites, and vibrations, with the learned potential PET-OMat (108 atoms): 110 s on 16 vCPUs (AMD EPYC).", "r²SCAN relaxation, 4 runs (24 to 108 atoms): 39 to 268 s each on 16 vCPUs (AMD EPYC).", "r²SCAN relaxation, 4 runs (24 atoms): 69 to 641 s each on 60 vCPUs (AMD EPYC).", "search for states of lower symmetry with the learned potential PET-OMat (24 atoms): 19 s on 16 vCPUs (Intel Xeon)."]}